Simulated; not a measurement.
{"series": "dissociative adsorption, as the crystal changes (reaction: Ge₂H₆(g) → GeH₃* + GeH₃*; face: (001)-2×1; cover of the other sites: none; site: whichever two nearby dimer atoms give the lowest path; strain: strained by +1.5% in its plane)", "what_changes": "the crystal", "about": "These values are gathered from the members' own records, and the series may have further members that aren't given here. A pair of members is compared in the methods that have both. The methods disagree on it if two put it in opposite orders, each by more than any stated margin, and it's otherwise too close to tell if one is within that margin. Signs are counted likewise. A percentage is null where the mean size is within the margin. Agreement between methods doesn't show that they're right.", "quantities": [{"quantity": "the adsorption energy, in eV", "methods_and_checks": ["Plane-wave PAW DFT on slabs in the DFT code, with no zero-point terms. A learned potential proposed the structures, r²SCAN+rVV10 converged them, and any other method is a single point on those. This sort of step missed our check against measurements. Against 3 measured activation energies of hydrides' and HCl's sticking on Si(001) and Ge(001), with zero-point terms added and the lowest of our mechanisms for each, r²SCAN+rVV10 was off by 0.33 eV on average (98% of their mean size), and too low in each. On the same structures the error was 0.26 eV (77%) in HSE06-D3(BJ), 0.21 eV (62%) in rev-vdW-DF2, 0.19 eV (57%) in RPBE. An apparent activation energy of sticking is only a rough measure of the saddle's energy from the gas. RPBE has no dispersion term, so can put a state that dispersion binds, as it does a large adsorbed molecule, far too high. The methods' agreement is therefore also counted without it."], "members": [{"member": "Ge, at whichever two nearby dimer atoms give the lowest path (bare Ge and bare Ge)", "note": "Its own record lists a doubt.", "r²SCAN+rVV10": -0.62, "HSE06-D3(BJ)": -0.79, "rev-vdW-DF2": -0.51, "RPBE": 0.2}, {"member": "Si, at whichever two nearby dimer atoms give the lowest path (bare Si and bare Si)", "note": "Its own record lists a doubt.", "r²SCAN+rVV10": -0.72, "HSE06-D3(BJ)": -0.9, "rev-vdW-DF2": -0.71, "RPBE": -0.02}], "agreement": {"margin": 0.03, "all methods but RPBE": {"on_each_member's_sign": {"agree": 2, "disagree": 0}, "on_each_pair's_order": {"agree": 1, "disagree": 0}}, "all methods": {"on_each_member's_sign": {"agree": 0, "disagree": 1, "too_close_to_tell": 1}, "on_each_pair's_order": {"agree": 1, "disagree": 0}}, "HSE06-D3(BJ) against r²SCAN+rVV10": {"on_each_member's_sign": {"agree": 2, "disagree": 0}, "on_each_pair's_order": {"agree": 1, "disagree": 0}, "mean_difference": -0.175, "mean_absolute_difference_as_percent_of_the_mean_size": 26.1, "mean_absolute_difference_in_changes_between_members_as_percent_of_their_mean_size": 10.0}, "rev-vdW-DF2 against r²SCAN+rVV10": {"on_each_member's_sign": {"agree": 2, "disagree": 0}, "on_each_pair's_order": {"agree": 1, "disagree": 0}, "mean_difference": 0.06, "mean_absolute_difference_as_percent_of_the_mean_size": 9.0, "mean_absolute_difference_in_changes_between_members_as_percent_of_their_mean_size": 100.0}, "RPBE against r²SCAN+rVV10": {"on_each_member's_sign": {"agree": 0, "disagree": 1, "too_close_to_tell": 1}, "on_each_pair's_order": {"agree": 1, "disagree": 0}, "mean_difference": 0.76, "mean_absolute_difference_as_percent_of_the_mean_size": 113.4, "mean_absolute_difference_in_changes_between_members_as_percent_of_their_mean_size": 120.0}}}, {"quantity": "the reaction energy, in eV", "methods_and_checks": ["Plane-wave PAW DFT on slabs in the DFT code, with no zero-point terms. A learned potential proposed the structures, r²SCAN+rVV10 converged them, and any other method is a single point on those. This sort of step missed our check against measurements. Against 3 measured activation energies of hydrides' and HCl's sticking on Si(001) and Ge(001), with zero-point terms added and the lowest of our mechanisms for each, r²SCAN+rVV10 was off by 0.33 eV on average (98% of their mean size), and too low in each. On the same structures the error was 0.26 eV (77%) in HSE06-D3(BJ), 0.21 eV (62%) in rev-vdW-DF2, 0.19 eV (57%) in RPBE. An apparent activation energy of sticking is only a rough measure of the saddle's energy from the gas. RPBE has no dispersion term, so can put a state that dispersion binds, as it does a large adsorbed molecule, far too high. The methods' agreement is therefore also counted without it."], "members": [{"member": "Ge, at whichever two nearby dimer atoms give the lowest path (bare Ge and bare Ge)", "note": "Its own record lists a doubt.", "r²SCAN+rVV10": -1.98, "HSE06-D3(BJ)": -2.14, "rev-vdW-DF2": -1.62, "RPBE": -1.07}, {"member": "Si, at whichever two nearby dimer atoms give the lowest path (bare Si and bare Si)", "note": "Its own record lists a doubt.", "r²SCAN+rVV10": -2.61, "HSE06-D3(BJ)": -2.78, "rev-vdW-DF2": -2.4, "RPBE": -1.82}], "agreement": {"margin": 0.03, "all methods but RPBE": {"on_each_member's_sign": {"agree": 2, "disagree": 0}, "on_each_pair's_order": {"agree": 1, "disagree": 0}}, "all methods": {"on_each_member's_sign": {"agree": 2, "disagree": 0}, "on_each_pair's_order": {"agree": 1, "disagree": 0}}, "HSE06-D3(BJ) against r²SCAN+rVV10": {"on_each_member's_sign": {"agree": 2, "disagree": 0}, "on_each_pair's_order": {"agree": 1, "disagree": 0}, "mean_difference": -0.165, "mean_absolute_difference_as_percent_of_the_mean_size": 7.2, "mean_absolute_difference_in_changes_between_members_as_percent_of_their_mean_size": 1.6}, "rev-vdW-DF2 against r²SCAN+rVV10": {"on_each_member's_sign": {"agree": 2, "disagree": 0}, "on_each_pair's_order": {"agree": 1, "disagree": 0}, "mean_difference": 0.285, "mean_absolute_difference_as_percent_of_the_mean_size": 12.4, "mean_absolute_difference_in_changes_between_members_as_percent_of_their_mean_size": 23.8}, "RPBE against r²SCAN+rVV10": {"on_each_member's_sign": {"agree": 2, "disagree": 0}, "on_each_pair's_order": {"agree": 1, "disagree": 0}, "mean_difference": 0.85, "mean_absolute_difference_as_percent_of_the_mean_size": 37.0, "mean_absolute_difference_in_changes_between_members_as_percent_of_their_mean_size": 19.0}}}]}